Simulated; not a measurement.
{"formula": "Ni2NbSn", "space_group": "Fm-3m", "property": "sound speeds, the Debye temperature, and rough estimates of the thermal conductivity", "method": {"name": "Christoffel's equation for sound, starting from the crystal as relaxed in RPBE", "program": "dft", "run_in": "RPBE", "by_quantity": ["Debye temperature, longitudinal speed of sound, transverse speed of sound: RPBE, from the elastic constants"], "in_general": "The elastic constants, from strained cells in the ground state's own method, give the speeds and the Debye temperature. Cahill's model gives the conductivity of a glass, and Slack's formula a rough one for the crystal, with no scattering calculated and the anharmonicity guessed from Poisson's ratio. In our test on 51 measured crystals, with r²SCAN's elastic constants, Slack's was typically off by a factor of 2.6, either way. The ground state's own program gives the stresses. Our own scripts fit the elastic constants to them, and apply the published formulas."}, "values": {"longitudinal_sound_speed_of_a_polycrystal_in_km/s": 4.79, "shear_sound_speed_of_a_polycrystal_in_km/s": 1.94, "Debye_mean_of_the_sound_speeds_in_km/s": 2.09, "highest_sound_speed_in_any_direction_in_km/s": 5.34, "lowest_sound_speed_in_any_direction_in_km/s": 1.07, "acoustic_impedance_of_a_polycrystal_in_MRayl": 43.0, "Debye_temperature_from_the_elastic_constants_in_K": 251, "least_lattice_thermal_conductivity_at_300_K_by_Cahill's_model_in_W/(m_K)": 0.72, "lattice_thermal_conductivity_at_300_K_by_Slack's_formula_in_W/(m_K)": null}, "structure": {"cell": {"a": 6.246}, "sites": [["Ni", "8c", 0.25, 0.25, 0.25], ["Nb", "4a", 0, 0, 0], ["Sn", "4b", 0.5, 0.5, 0.5]], "relaxed_in": "RPBE", "starting_structure": "a measured one from the Crystallography Open Database"}, "notes_on_the_results": {"notes": ["Sound, from the elastic constants by the DFT code's RPBE: in a polycrystal 4.79 km/s lengthwise and 1.94 in shear, from a bulk modulus of 161 GPa, a shear modulus of 33.9 GPa and a density of 8.97 g/cm³. Its acoustic impedance is 43.0 MRayl.", "The three waves' speeds in km/s are 4.41, 2.81 and 2.81 along a. Over all directions they range from 1.07 to 5.34.", "Debye temperature: 251 K, from a mean speed of 2.09 km/s, which is over the single crystal's directions and weights the slowest waves most.", "Cahill's model gives 0.72 W/(m K) at 300 K for the conductivity that its lattice would have as a glass, which is roughly the least that it could have.", "In RPBE it is a metal, whose electrons carry and scatter heat, so Slack's estimate is left out."]}, "run_times": {"this_calculation": ["RPBE relaxation in a fixed cell for the elastic constants, 2 runs (4 atoms, 17×17×17 k-mesh, 3 steps): 12 to 23 s each on 16 vCPUs."]}}